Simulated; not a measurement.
{"formula": "V3Mn", "space_group": "R-3m", "property": "altermagnetism and spin splitting", "method": {"name": "r²SCAN", "program": "dft", "known_error": "Its classing of a given order agreed with a second analysis for all 137 antiferromagnets in our tests, so it is as sure as the calculated order and structure."}, "notes": ["The remaining notes are on the crystal's structure and ground state.", "r²SCAN can give a metal moments that are too large, or that the real one lacks, and can choose the wrong order."], "caution": "The crystal's structure or ground state is in some doubt; see the notes after the results.", "values": {"is_altermagnet": false, "largest_spin_moment_within_a_sphere_μB": 2.24}, "structure": {"cell": {"a": 4.078, "c": 10.796}, "sites": [["V", "3a", 0, 0, 0], ["V", "6c", 0, 0, 0.25], ["Mn", "3b", 0, 0, 0.5]], "relaxed_in": "r²SCAN", "starting_structure": "a calculated one from the Open Quantum Materials Database"}, "ground_state": {"method": "r²SCAN", "program": "dft", "energy_above_hull_meV_per_atom": 38, "magnetic_order": "antiferromagnetic"}, "notes_on_the_results": {"notes": ["In the calculated order, spins are opposed in all of the Mn–V2 pairs at 2.52 Å and in none at 2.70 Å. An element's sites are numbered as they come in the structure. The real crystal's pattern can be another.", "It isn't an altermagnet, since a translation takes one spin's atoms to the other's, which makes the two spins' bands the same at every k-point. None of the orders that were searched is one.", "The remaining notes are on the crystal's structure and ground state.", "The crystal's relaxation began in space group Fm-3m with 4 atoms in the primitive cell, and didn't keep that symmetry.", "Another structure of this formula, one from Alexandria in space group Immm, lies 21 meV per atom below the crystal.", "Against the structure on which the magnetic orders were first compared, the lowest one's relaxation strains the crystal by up to 5.6%."]}}